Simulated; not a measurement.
{"formula": "Fe2VSe4", "space_group": "C2/m", "property": "altermagnetism and spin splitting", "method": {"name": "r²SCAN", "program": "dft", "known_error": "Its classing of a given order agreed with a second analysis for all 137 antiferromagnets in our tests, so it is as sure as the calculated order and structure."}, "notes": ["These values belong to the calculated collinear order, which may well not be the real one, and another order would have others.", "The remaining notes are on the crystal's structure and ground state.", "Without a U, r²SCAN can turn an insulating sulfide or selenide with moments into a metal, as r²SCAN did GaV₄S₈ in our tests, though most such metals had no gap in HSE06 either.", "r²SCAN can give a metal moments that are too large, or that the real one lacks, and can choose the wrong order."], "caution": "The crystal's structure or ground state is in some doubt; see the notes after the results.", "structure": {"cell": {"a": 14.713, "b": 3.462, "c": 7.011, "beta": 126.35}, "sites": [["Fe", "4i", 0.2362, 0, 0.3243], ["V", "2a", 0, 0, 0], ["Se", "4i", 0.1169, 0, 0.462], ["Se", "4i", 0.3721, 0, 0.0062]], "relaxed_in": "r²SCAN", "starting_structure": "a calculated one from the Materials Project"}, "values": {"is_altermagnet": false, "largest_spin_moment_within_a_sphere_μB": 3.22}, "ground_state": {"method": "r²SCAN", "program": "dft", "energy_above_hull_meV_per_atom": 79, "magnetic_order": "antiferromagnetic"}, "notes_on_the_results": {"notes": ["In the calculated order, spins are opposed in all of the Fe–V pairs at 2.81 Å and in half of the Fe–Fe pairs at 2.84 Å. The real crystal's pattern can be another.", "It isn't an altermagnet, since a translation takes one spin's atoms to the other's, which makes the two spins' bands the same at every k-point. None of the orders that were searched is one.", "The remaining notes are on the crystal's structure and ground state.", "Another structure of this formula, one from the Materials Project in space group Cm, lies 12 meV per atom below the crystal.", "In its magnetic order, a distortion strains the crystal by up to 0.8% and shifts atoms by up to 0.07 Å, which is averaged out in the structure that is given."]}}